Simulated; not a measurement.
{"formula": "Sr2CoO2Br2", "space_group": "I4/mmm", "property": "relaxed structure and formation energy", "method": {"name": "r²SCAN+U+rVV10 (U = 2.3 eV on Co)", "program": "dft", "known_error": "On oxides and halides with a U in our tests, it missed measured formation enthalpies by 0.03 eV per atom and volumes by 2% on average. Its competing phases and elements may have used any of our builds. Put on one zero, their energies agreed within 0.13 meV per atom in nine of ten, but about one magnetic run in fifty ended in another state."}, "notes": ["A learned potential took the relaxation's first steps, and DFT finished it. No distortion of lower symmetry was looked for, except any that an order of spins or orbitals brings, so the crystal may be unstable against one.", "The hull is built from a list of measured and predicted phases of these elements, in the same method. Most of those were relaxed by a learned potential and then loosely by DFT, which in a few left the potential's cell as it was.", "The energies of the metals with a U, and of O₂, F₂ and Cl₂, each have a shift that is fitted to measured formation enthalpies.", "Its gap is called direct or indirect in the zone of the magnetic cell, which is twice as large as the crystal's primitive cell and folds its bands.", "In our tests on oxides, the gap in r²SCAN with a U missed measured ones by 0.5 eV on average, and was about as often too wide as too narrow.", "r²SCAN+U+rVV10 can choose the wrong magnetic order, or give one to a crystal that really has none."], "caution": "Some of these results are doubtful; see the notes after them.", "values": {"formation_energy_eV_per_atom": -2.327, "energy_above_hull_meV_per_atom": 0, "band_gap_eV": 2.88, "gap_is_direct": false, "least_direct_gap_eV": 2.99, "density_g_per_cm3": 5.22, "volume_Å3_per_atom": 19.36, "magnetic_order": "antiferromagnetic", "kind_of_order_is_decided_in_this_method": true, "net_moment_μB_per_formula_unit": 0.0, "dimensions_of_bonding": 3, "is_polar": false, "nearest_neighbours_Å": {"Co–O": 2.04, "Sr–O": 2.6, "Co–Br": 2.9}, "neighbours": {"Sr": "4 O at 2.60 Å, 5 Br (4 at 3.15 and 1 at 3.64 Å), 1 Sr at 3.23 Å and 4 Co at 3.30 Å", "Co": "4 O at 2.04 Å and 2 Br at 2.90 Å [CoO₄Br₂ octahedron]", "O": "2 Co at 2.04 Å (180° apart) and 4 Sr at 2.60 Å", "Br": "1 Co at 2.90 Å and 5 Sr (4 at 3.15 and 1 at 3.64 Å)"}, "lowest_mixture_of_other_formulas": [{"formula": "Sr4OBr6", "space_group": "P6_3mc", "share_of_atoms": 0.524, "formation_energy_eV_per_atom": -2.602, "structure_is_from": "the Materials Project"}, {"formula": "SrCoO2", "space_group": "Cmcm", "share_of_atoms": 0.381, "formation_energy_eV_per_atom": -2.153, "structure_is_from": "our own calculations"}, {"formula": "CoO", "space_group": "Fm-3m", "share_of_atoms": 0.095, "formation_energy_eV_per_atom": -1.216, "structure_is_from": "the Materials Project"}], "energy_above_that_mixture_meV_per_atom": -28}, "structure": {"cell": {"a": 4.075, "c": 16.321}, "sites": [["Sr", "4e", 0, 0, 0.401], ["Co", "2a", 0, 0, 0], ["O", "4c", 0, 0.5, 0], ["Br", "4e", 0, 0, 0.1777]], "relaxed_in": "r²SCAN+U+rVV10 (U = 2.3 eV on Co)", "before_relaxation": {"source": "a calculated one from the Materials Project", "space_group": "I4/mmm", "cell": {"a": 4.103, "c": 17.359}, "sites": [["Sr", "4e", 0, 0, 0.4052], ["Co", "2a", 0, 0, 0], ["O", "4c", 0, 0.5, 0], ["Br", "4e", 0, 0, 0.1726]]}}, "notes_on_the_results": {"notes": ["Through its 4 O and 5 Br, Sr shares faces with 5 Sr and 4 Co, edges with 4 Sr, and corners with 8 Sr and 1 Co. Through its 4 O and 2 Br, Co shares faces with 8 Sr, and corners with 2 Sr and 4 Co (Co–O–Co 180°).", "The crystal's strongest bonds, judged by their lengths, formed layers before its relaxation, and now form a three-dimensional network. A bond that joins them, Sr–Br, has shortened from 4.04 to 3.64 Å.", "The formation energy is relative to fcc Sr (ferromagnetic in r²SCAN+rVV10, unlike the real metal; the moments lower that metal by about 8 meV per Sr atom), Co's fitted energy, O₂'s fitted energy and solid Br₂.", "No other structure of this formula was found to lie lower.", "Occupations of the d shells' natural orbitals, out of 1 for each spin, with U = 2.3 eV on Co: Co, majority 1.00 × 3, 0.99, 0.98 and minority 0.99 × 2, 0.23, 0.08, 0.06.", "The electrons with a U may settle in several states, and this is the lowest that a search found in this cell."]}, "run_times": {"relaxation_and_ground_state": ["r²SCAN+U+rVV10 single point, 12 runs: from 6 s (7 atoms, 64 k-points, spin-polarised) to 23 s (14 atoms, 64 k-points, spin-polarised, light settings) on 4 vCPUs, summing to 2.5 min.", "r²SCAN+U+rVV10 single point (14 atoms, 100 k-points, spin-polarised, light settings): 6 s on 16 vCPUs (AMD EPYC).", "r²SCAN+U+rVV10 search for the lowest filling of the orbitals, 2 runs (spin-polarised, light settings): 13 s (14 atoms, 15 k-points) and 20 s (7 atoms, 25 k-points) on 4 vCPUs (AMD EPYC).", "r²SCAN+U+rVV10 relaxation, 5 runs (spin-polarised): from 7 s (7 atoms, 147 k-points, 2 steps) to 16 s (14 atoms, 160 k-points, 2 steps) on 16 vCPUs (AMD EPYC), summing to 51 s.", "r²SCAN+U+rVV10 single point with band energies, 3 runs (14 atoms, 160 k-points, spin-polarised): from 12 s (bands at 29 k-points) to 15 s (bands at 63 k-points) on 16 vCPUs (AMD EPYC), summing to 40 s.", "Together these used 38 vCPU-minutes."]}}